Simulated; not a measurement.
{"formula": "ScZr2Ir", "space_group": "Immm", "property": "electric field gradients and quadrupole couplings", "method": {"name": "r²SCAN", "program": "dft", "known_error": "These runs use's own PAW data, which differ from the ground state's."}, "notes": ["The gradients are for atoms at rest. Vzz is the tensor's principal value of largest size. A coupling is the size of eQVzz/h, for the isotope's tabulated quadrupole moment Q (Stone, IAEA, INDC(NDS)-0833, 2021).", "Spin–orbit coupling is left out, which can move the gradients at and beside Ir. In our tests it moved some heavy elements' by next to nothing, and Bi's in Bi₂Se₃ by over half."], "caution": "Some of these results are doubtful; see the notes after them.", "values": {"sites": {"Sc": {"Vzz_1e21_V_per_m2": -2.13, "asymmetry": 0.77, "isotope": "45Sc", "quadrupole_coupling_size_MHz": 11.3, "highest_NQR_line_MHz": 2.27}, "Zr": {"Vzz_1e21_V_per_m2": 9.91, "asymmetry": 0.33, "isotope": "91Zr", "quadrupole_coupling_size_MHz": 42.2, "highest_NQR_line_MHz": 12.4}, "Ir": {"Vzz_1e21_V_per_m2": -13.3, "asymmetry": 0.89, "Vzz_axis": "along b", "isotope": "191Ir", "quadrupole_coupling_size_MHz": 263, "highest_NQR_line_MHz": 148}}}, "structure": {"cell": {"a": 3.415, "b": 4.835, "c": 9.859}, "sites": [["Sc", "2a", 0, 0, 0], ["Zr", "4j", 0.5, 0, 0.2841], ["Ir", "2c", 0.5, 0.5, 0]], "relaxed_in": "r²SCAN", "starting_structure": "a calculated one from the Alexandria database"}, "ground_state": {"method": "r²SCAN", "program": "dft", "energy_above_hull_meV_per_atom": 86, "magnetic_order": "none"}, "notes_on_the_results": {"notes": ["By Löwdin's projections in the DFT code, Ir's d orbitals hold 8.03 electrons, and dxy + dx²−y² − (dxz + dyz)/2 − dz² is −0.04, with z along the axis of Vzz. These counts move charge from anions to cations, so they compare only between sites with like neighbours, and to about 0.03 electron. A positive imbalance makes Vzz more positive, but uneven p orbitals, which aren't counted, often outweigh it.", "The gradient at Ir is less sure than the known error says.", "At Sc and Zr, a coarser mesh of k-points may change the gradient by up to a quarter, or by 0.04 × 10²¹ V/m² where it is small.", "Where the asymmetry is near 1, Vzz's sign and axis say little."]}, "run_times": {"this_property": ["r²SCAN single point with electric field gradients (4 atoms, 12,288 k-points): 74 s on 4 vCPUs (Intel Xeon).", "r²SCAN single point with electric field gradients on a coarser k-mesh as a check (4 atoms, 5,184 k-points): 70 s on 4 vCPUs (Intel Xeon).", "r²SCAN single point (4 atoms, 2,560 k-points): 19 s on 4 vCPUs (AMD EPYC).", "Together these used 11 vCPU-minutes."]}}